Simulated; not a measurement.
{"molecule": "Sc(NMe2)3", "what": "The cross section and rate for the ionisation of tris(dimethylamido)scandium by electrons, with its polarisability, in the gas", "formula": "C6H18N3Sc", "ligands": {"NMe2": "dimethylamido"}, "about": "Each species is calculated as one molecule in vacuum, in its lowest form found. Molecules are chosen to fill series, and some have never been made.", "series": ["The ions of M(NMe2)3, in the gas", "The ions of Sc(NMe2)2X, in the gas", "The ions of ScX3, in the gas", "The ions of ScH₃₋ₙ(NMe2)ₙ, in the gas", "The ions of ScCl₃₋ₙ(NMe2)ₙ, in the gas", "The ions of Sc(NH2)₃₋ₙ(NMe2)ₙ, in the gas", "The ions of Sc(NMe2)₃₋ₙ(OH)ₙ, in the gas"], "method": {"structure": "The lowest form found of the neutral, a singlet, from starts that the learned potential OrbMol-v2 proposed. It was relaxed in ωB97X-D3(BJ), in PySCF.", "cross_section": "The binary-encounter-Bethe (BEB) model of Kim and Rudd (Phys. Rev. A 50, 3954), a formula with no fitted constant, on the binding and kinetic energies of Hartree–Fock orbitals from PySCF 2.15.1. Those are in def2-TZVP. The level with the largest share (59%) of the orbital that ωB97X-D3(BJ)'s ion lacks is moved to ωB97M-V's vertical ionisation energy, as is any that lies above that, and the others keep Hartree–Fock's energies, which are often too deep. The rates depend strongly on those levels, so they're rougher than the peak. It's the total over all the ions that a collision gives, but leaves out excitation followed by autoionisation. Orbitals of like energies are listed together. Atoms beyond Ne have that basis uncontracted, and SBKJC core potentials, after Huo and Kim (Chem. Phys. Lett. 319, 576). Ionisation from those cores is left out.", "on_G₀W₀'s_levels": "The same sum, on ωB97X-D3(BJ)'s orbitals in that basis, with their binding energies from PySCF's G₀W₀ (density-fitted, by analytic continuation), and with no level moved. Each estimates a band of the photoelectron spectrum, without spin–orbit coupling, though beyond about 20 eV a real band often breaks up into satellites. Levels that DFT puts deeper than 40 eV only keep DFT's energies, and are marked so. A level's make-up is Löwdin's, in the free atoms' orbitals.", "dipole_and_polarisability": "ωB97M-V without its VV10 term, in PySCF, with all electrons in x2c-TZVPPall and diffuse functions. The polarisability is the electronic part alone, from the dipole in small static fields."}, "checks_against_measurements": ["On 1 measured peak cross section of a transition metal's compound, BEB on Hartree–Fock's levels is off by 0.30 Å² (2.0%), but that is too few to judge. BEB on G₀W₀'s levels is off by 9.7%.", "The rates, and the cross sections away from the peak, aren't checked.", "On 23 measured first photoelectron bands of transition metals' compounds (mostly closed shells), G₀W₀ is off by a mean of 0.25 eV (2.6%) and at most 0.7 eV, which passes the limit of 5% that was set beforehand. Their deeper levels aren't checked.", "On 16 measured polarisabilities (of hydrides, halides, three metallocenes and OsO4), ωB97M-V is off by a mean of 0.31 Å³ (3.6%), which passes the limit of 6% that was set beforehand, as do its trends. It had no case like this one, so this counts as unchecked."], "vertical_ionisation_energy_eV": {"ωB97M-V": 7.58, "PBE0-D3(BJ)": 7.01, "r²SCAN-D4": 6.68, "B2GP-PLYP-D3(BJ)": 7.57}, "Hartree–Fock_orbitals_[binding_eV,kinetic_eV,electrons]": [[8.7, 38.9, 2, "moved to the ionisation energy"], [9.0, 39.7, 4], [11.7, 44.8, 4], [12.1, 40.4, 2], [13.2, 34.2, 2], [13.6, 34.0, 4], [14.3, 27.3, 6], [15.8, 33.9, 6], [16.4, 26.9, 10], [17.1, 26.7, 2], [22.0, 39.8, 6], [25.4, 36.5, 6], [31.4, 46.8, 6], [43.4, 56.4, 6], [71.0, 32.4, 2], [305.8, 436.0, 12], [421.8, 601.9, 6]], "BEB_cross_section_Å²": {"8 eV": 0.0904, "10 eV": 0.862, "12 eV": 1.93, "15 eV": 4.28, "20 eV": 9.93, "30 eV": 18.4, "50 eV": 25.6, "70 eV": 27.2, "100 eV": 26.6, "200 eV": 21.2, "500 eV": 12.5, "1000 eV": 7.58}, "its_peak": {"eV": 76, "Å²": 27.2}, "BEB_rate_coefficient_for_Maxwellian_electrons_m³_per_s": {"kT = 2 eV": {"value": 1.1e-15, "with_the_methods'_highest_and_lowest_ionisation_energies": [1.1e-15, 1.6e-15]}, "kT = 3 eV": {"value": 6.9e-15, "with_the_methods'_highest_and_lowest_ionisation_energies": [6.9e-15, 8.4e-15]}, "kT = 5 eV": {"value": 3.9e-14, "with_the_methods'_highest_and_lowest_ionisation_energies": [3.9e-14, 4.3e-14]}, "kT = 10 eV": {"value": 1.9e-13, "with_the_methods'_highest_and_lowest_ionisation_energies": [1.9e-13, 2e-13]}}, "on_G₀W₀'s_levels": {"G₀W₀_levels_[binding_eV,kinetic_eV,electrons,make-up]": [[7.8, 40.2, 2, "76% N 2p"], [8.0, 41.9, 4, "64% N 2p"], [10.5, 47.9, 4, "49% N 2p"], [10.9, 42.6, 2, "46% N 2p"], [12.4, 34.7, 2, "53% C 2p, 34% H 1s"], [12.8, 34.3, 4, "52% C 2p, 32% H 1s"], [13.5, 28.0, 6, "59% C 2p, 38% H 1s"], [14.6, 35.2, 6, "48% C 2p, 28% N 2p"], [15.1, 27.2, 10, "53% C 2p, 26% H 1s"], [15.7, 26.7, 2, "49% C 2p, 24% H 1s"], [19.5, 40.9, 6, "32% H 1s, 24% C 2p"], [22.5, 37.7, 6, "47% C 2s, 32% H 1s"], [26.6, 47.4, 6, "40% N 2s, 28% C 2s"], [37.4, 55.8, 6, "97% Sc 3p"], [60.6, 32.1, 2, "97% Sc 3s", "DFT's"], [279.8, 435.5, 12, "99% C 1s", "DFT's"], [390.8, 601.4, 6, "100% N 1s", "DFT's"]], "BEB_cross_section_Å²": {"8 eV": 0.0471, "10 eV": 1.22, "12 eV": 2.72, "15 eV": 5.77, "20 eV": 12.6, "30 eV": 22.1, "50 eV": 29.6, "70 eV": 31.1, "100 eV": 30.1, "200 eV": 23.8, "500 eV": 13.9, "1000 eV": 8.41}, "its_peak": {"eV": 72, "Å²": 31.1}, "BEB_rate_coefficient_for_Maxwellian_electrons_m³_per_s": {"kT = 2 eV": 1.5e-15, "kT = 3 eV": 9.2e-15, "kT = 5 eV": 5e-14, "kT = 10 eV": 2.3e-13}, "agreement": "Its first level, at 7.76 eV, is 2% above ωB97M-V's vertical ionisation energy. Its peak is 14% above that on Hartree–Fock's levels, and its rate at kT = 3 eV is 34% above theirs."}, "in_ωB97M-V": {"dipole_moment_D": 0.01, "mean_polarisability_Å³": 21.8}, "atoms_in_ωB97X-D3(BJ)_Å": "Sc 0.000 0.000 0.000; C 2.993 -0.177 -0.602; N 1.841 -0.785 0.032; C 2.182 -2.029 0.692; H 3.804 0.035 0.125; H 2.720 0.784 -1.071; H 3.429 -0.822 -1.393; H 1.288 -2.491 1.143; H 2.611 -2.769 -0.014; H 2.927 -1.887 1.502; C -1.599 2.275 -1.267; N -0.482 1.361 -1.387; C 0.238 1.549 -2.629; H -2.116 2.138 -0.302; H -2.351 2.131 -2.070; H -1.275 3.335 -1.315; H 0.677 2.565 -2.714; H -0.416 1.406 -3.514; H 1.065 0.824 -2.718; C -1.039 -1.215 2.608; N -1.362 -0.579 1.348; C -2.791 -0.416 1.178; H -1.420 -0.637 3.475; H -1.466 -2.237 2.688; H 0.054 -1.304 2.734; H -3.020 0.041 0.199; H -3.328 -1.386 1.218; H -3.239 0.233 1.960", "run_times": ["ωB97X-D3(BJ) relaxations of a neutral species, with its vibrations, and its single points in four functionals and with spin–orbit coupling, and its ions at that structure, its Hartree–Fock orbitals and its dipole in small fields, in PySCF (28 atoms): 1,481 s on 16 vCPUs (AMD EPYC).", "ωB97X-D3(BJ) single points of a neutral and its cation, with the neutral's Hartree–Fock orbitals and G0W0 levels, in PySCF (28 atoms): 204 s on 16 vCPUs (AMD EPYC)."]}